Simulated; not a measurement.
{"formula": "Li4TiSnO6", "space_group": "C2", "property": "band gap", "method": {"name": "HSE06, without phonons or spin–orbit coupling, but for the values that name the coupling", "program": "dft"}, "notes": ["HSE06's band edges were sought on its k-mesh, at points where the ground state's bands lie at or near their edges, and where its own levels pointed to a narrower gap. So a place that symmetry doesn't fix is usually taken from those bands, and is only rough.", "The change that spin–orbit coupling makes to the gap is from HSE06 made self-consistent with it.", "Coordinates of k are in the reciprocal axes of the conventional cell."], "structure": {"cell": {"a": 5.188, "b": 8.97, "c": 5.151, "beta": 109.72}, "sites": [["Li", "2a", 0, 0, 0], ["Li", "2a", 0, 0.3155, 0], ["Li", "2a", 0, 0.6757, 0], ["Li", "2b", 0, 0.1617, 0.5], ["Ti", "2b", 0, 0.8303, 0.5], ["Sn", "2b", 0, 0.495, 0.5], ["O", "4c", 0.2232, 0.6666, 0.7356], ["O", "4c", 0.2373, 0.8345, 0.2703], ["O", "4c", 0.2441, 0.9802, 0.7309]], "relaxed_in": "r²SCAN", "starting_structure": "a calculated one from the Open Quantum Materials Database"}, "values": {"band_gap_eV": 4.95, "gap_type": "indirect", "valence_top_at": "zone-boundary point k = (0, 1, 0)", "conduction_bottom_at": "zone-boundary point k = (0, 0, 0.5)", "least_direct_gap_eV": 5.11, "least_direct_gap_at": "near k = (0, 0, 0.29)", "band_gap_with_spin_orbit_eV": 4.95, "least_direct_gap_with_spin_orbit_eV": 5.1}, "ground_state": {"method": "r²SCAN", "program": "dft", "energy_above_hull_meV_per_atom": 31, "band_gap_eV": 3.72, "band_gap_with_spin_orbit_eV": 3.71, "magnetic_order": "none"}, "notes_on_the_results": {"on_the_method": {"known_error": "In our tests on 35 oxides of early transition metals to which it gave over 4 eV, HSE06's gap was always wider than the measured one, mostly an edge of absorption, by 1.0 eV on average."}}, "run_times": {"this_property": ["HSE06 single point with band energies, 2 runs (12 atoms): 13 s (60 k-points, bands at 9 k-points) and 13 s (36 k-points, bands at 3 k-points) on 16 vCPUs (Intel Xeon).", "HSE06+SOC single point with band energies (12 atoms, 36 k-points, bands at 3 k-points): 51 s on 16 vCPUs (Intel Xeon).", "Together these used 21 vCPU-minutes."]}}